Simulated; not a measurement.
{"formula": "LiH2C5O4", "space_group": "P-1", "property": "dielectric response", "method": {"name": "r²SCAN perturbation theory, at 0 K", "program": "dft"}, "notes": ["Any group that turns in the real crystal, and would add to the static permittivity, is held here in one orientation.", "The indices and the reflectance, at normal incidence, hold well below the gap and above the vibrations, and the polarisability is by Clausius and Mossotti's relation. A single permittivity is a mean over directions, and the single index and the reflectance follow from the mean electronic permittivity. The principal indices are listed lowest first, and the birefringence is their spread.", "Tensors have x along a and y in the plane of a and b, and a Born tensor is that of the atom at its site's listed position, with a row for each direction of the field. An element's sites are numbered in the structure's order.", "The listed frequencies are harmonic, at Γ and transverse, with each degenerate set given once. Stability away from Γ wasn't calculated.", "The remaining notes are on the crystal's structure and ground state.", "The gap in r²SCAN is typically 20 to 30% too narrow, by our tests."], "caution": "Some of these results are doubtful; see the notes after them.", "structure": {"cell": {"a": 5.067, "b": 7.146, "c": 7.271, "alpha": 83.01, "beta": 75.9, "gamma": 81.79}, "sites": [["Li", "2i", 0.2494, 0.0308, 0.387], ["H", "2i", 0.1775, 0.1654, 0.0439], ["H", "2i", 0.3523, 0.4382, 0.3339], ["C", "2i", 0.0985, 0.3135, 0.0262], ["C", "2i", 0.1472, 0.6208, 0.8538], ["C", "2i", 0.2501, 0.4278, 0.8815], ["C", "2i", 0.2762, 0.7684, 0.7056], ["C", "2i", 0.4934, 0.6768, 0.2317], ["O", "2i", 0.1217, 0.8976, 0.6405], ["O", "2i", 0.2997, 0.5827, 0.3378], ["O", "2i", 0.4643, 0.2412, 0.3427], ["O", "2i", 0.467, 0.8507, 0.2205]], "relaxed_in": "r²SCAN", "starting_structure": "a measured one from the Crystallography Open Database"}, "values": {"static_permittivity": 3.88, "electronic_permittivity": 2.67, "ionic_permittivity": 1.2, "refractive_index": 1.64, "principal_refractive_indices": [1.41, 1.711, 1.763], "birefringence": 0.354, "reflectance_below_the_gap": 0.058, "electronic_polarisability_Å3_per_formula_unit": 10.8, "static_permittivity_tensor": [[3.68, -0.51, -0.39], [-0.51, 4.3, -0.52], [-0.39, -0.52, 3.65]], "electronic_permittivity_tensor": [[2.65, -0.21, -0.5], [-0.21, 2.81, -0.23], [-0.5, -0.23, 2.56]], "born_charges_e": [{"site": "Li", "mean": 1.26, "tensor": [[1.16, 0.01, -0.09], [-0.19, 1.42, -0.13], [0.01, -0.19, 1.18]]}, {"site": "H1", "mean": 0.16, "tensor": [[0.17, 0, 0], [-0.01, 0.14, 0.01], [-0.02, 0.03, 0.17]]}, {"site": "H2", "mean": 0.77, "tensor": [[0.45, -0.25, 0.02], [-0.25, 1.47, -0.02], [0.05, -0.11, 0.38]]}, {"site": "C1", "mean": -0.13, "tensor": [[-0.09, -0.01, 0.16], [-0.07, -0.01, 0.11], [0.09, -0.03, -0.28]]}, {"site": "C2", "mean": -0.15, "tensor": [[-0.1, -0.32, 0.08], [0.06, -0.18, 0.15], [0.01, 0.43, -0.17]]}, {"site": "C3", "mean": -0.2, "tensor": [[-0.35, 0.33, 0.18], [0.08, -0.16, -0.17], [0.35, -0.31, -0.08]]}, {"site": "C4", "mean": 1.86, "tensor": [[2.4, -0.31, -0.53], [-0.61, 1.66, -0.89], [-0.28, -1.07, 1.5]]}, {"site": "C5", "mean": 1.8, "tensor": [[1.67, -0.17, -1.0], [0.08, 2.39, -0.12], [-1.11, 0.12, 1.34]]}, {"site": "O1", "mean": -1.44, "tensor": [[-1.38, 0.53, -0.1], [0.61, -1.68, 0.7], [-0.21, 0.78, -1.25]]}, {"site": "O2", "mean": -1.22, "tensor": [[-1.08, -0.11, 0.56], [-0.37, -1.54, 0.34], [0.51, 0.27, -1.04]]}, {"site": "O3", "mean": -1.46, "tensor": [[-2.03, 0, 0.5], [0.38, -1.37, 0.19], [0.31, 0.27, -0.97]]}, {"site": "O4", "mean": -1.25, "tensor": [[-0.82, 0.3, 0.22], [0.29, -2.14, -0.17], [0.28, -0.2, -0.79]]}], "infrared_active_frequencies_cm-1": [114, 123, 143, 162, 217, 342, 358, 377, 418, 434, 463, 502, 536, 604, 642, 755, 794, 831, 866, 983, 1064, 1145, 1177, 1291, 1353, 1370, 1406, 1497, 1523, 1596, 1714, 2530, 3211], "permittivity_that_each_adds": [0.01, 0.06, 0.04, 0.0, 0.02, 0.11, 0.07, 0.05, 0.14, 0.08, 0.06, 0.1, 0.07, 0.04, 0.0, 0.01, 0.01, 0.0, 0.01, 0.0, 0.03, 0.0, 0.0, 0.01, 0.01, 0.04, 0.01, 0.0, 0.04, 0.08, 0.02, 0.04, 0.0], "other_optical_frequencies_cm-1": [75, 86, 121, 130, 171, 207, 266, 273, 290, 331, 404, 409, 423, 510, 533, 616, 683, 716, 757, 800, 825, 843, 972, 995, 1076, 1182, 1284, 1340, 1419, 1535, 1548, 1594, 1634, 1734, 2516, 3212], "highest_polar_longitudinal_frequency_cm-1": 3212}, "ground_state": {"method": "r²SCAN", "program": "dft", "energy_above_hull_meV_per_atom": 135, "magnetic_order": "none"}, "notes_on_the_results": {"notes": ["Of the 1.20 that the ions add to the mean permittivity, 0.14 comes from the vibration at 418 cm⁻¹ (kinetic energy 45% Li, 29% C and 19% O), 0.11 from that at 342 cm⁻¹ (43% O, 41% Li and 15% C) and 0.10 from that at 502 cm⁻¹ (34% Li, 33% C and 29% O). The polar vibrations' mean frequency, weighted by what each adds and taken over inverse squares, is 327 cm⁻¹. That leaves out those under 123 cm⁻¹, which together add only 0.01.", "The lowest optical vibration's kinetic energy is 72% O and 25% C, and the highest one's 92% H.", "A proton lies in a short hydrogen bond, which harmonic vibrations describe poorly.", "The structure's symmetry forbids piezoelectricity."], "on_the_method": {"known_error": "In our tests against measurements, in r²SCAN, electronic permittivities of main-group and closed-shell compounds were typically 4% too high (65 crystals), and static ones under 20 were 4% off (85, mostly measured at room temperature), but no tested crystal was molecular or hydrogen-bonded."}}, "run_times": {"this_property": ["r²SCAN DFPT Γ-point phonons, permittivity and Born charges with their ground state (24 atoms, 40 k-points, further k-points of its own for the field's response): 41 s on 16 vCPUs (AMD EPYC)."]}}